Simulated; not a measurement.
{"formula": "Ti4VSi3", "space_group": "I4/mcm", "property": "optical response and colour of a metal", "method": {"name": "r²SCAN", "program": "dft", "known_error": "In our tests on 21 metals, its reflectance near 633 nm missed the measured one by 4 percentage points in the median, but by 19 to 28 in copper, TiN and AuAl₂, and in an earlier test by 38 in VN."}, "notes": ["The spectrum is that of independent particles, without local fields or spin–orbit coupling. The free electrons' damping isn't calculated, but taken as 0.1 eV. The transitions between bands are smeared by 0.1 eV, and their lifetimes, which would smooth peaks and dips, are left out.", "A reflectance is a flat surface's at normal incidence, and the colour is that of its mirror reflection in daylight. They and ε are means over polarisations. The film is free-standing and has that mean ε, and the sunlight is AM1.5G. The sphere is far smaller than the wavelength, and a value for a range is a mean over photon energy. The dip is the lowest clear local minimum from 390 to 750 nm, and its place is only rough.", "The lowest plasmon is taken as the first energy at which ε₁ rises through zero with an ε₂ under 2, or under 5 if that zero is sharp. The strongest peak of energy loss can lie far higher. Over 8 eV ε₁ often grazes zero, so the plasmon can be many eV wide, and another zero could have counted. Its energy hasn't been tested against measurement."], "structure": {"cell": {"a": 9.793, "c": 4.891}, "sites": [["Ti", "16k", 0.0807, 0.2202, 0], ["V", "4b", 0, 0.5, 0.25], ["Si", "4a", 0, 0, 0.25], ["Si", "8h", 0.1561, 0.6561, 0]], "relaxed_in": "r²SCAN", "starting_structure": "a calculated one from the Alexandria database"}, "values": {"unscreened_plasma_energy_of_free_electrons_eV": 2.56, "least_unscreened_plasma_energy_over_polarisations_eV": 1.99, "polarisation_of_plasmon_and_onset": "along c", "lowest_plasmon_eV": 18.98, "interband_onset_eV": null, "reflectance_percent": {"450 nm": 50, "550 nm": 49, "633 nm": 47, "650 nm": 46}, "permittivity_at_633_nm": {"ε1": 6.0, "ε2": 17}, "dip_in_reflectance": {"wavelength_nm": 660, "reflectance_percent": 46}, "interband_ε2": {"0.5 eV": 73, "0.75 eV": 53, "1 eV": 34, "1.25 eV": 27, "1.5 eV": 20, "2 eV": 17, "3 eV": 16, "5 eV": 8.5}, "colour_CIELAB": {"L*": 75, "a*": 0, "b*": -2, "C*": 2}, "sunlight_absorbed_by_an_opaque_piece_percent": 45, "daylight_through_a_10_nm_film_percent": 24, "width_of_hyperbolic_range_eV": 0.0, "absorption_of_a_small_sphere_in_water_um2_per_um3": {"400 to 700 nm": 13, "700 to 1350 nm": 5.8}, "mean_interband_ε2_from_800_to_2500_nm": 39}, "ground_state": {"method": "r²SCAN", "program": "dft", "energy_above_hull_meV_per_atom": 20, "magnetic_order": "none"}, "notes_on_the_results": {"notes": ["The free electrons' plasma energy is 2.56 eV (2.0 across c and 3.4 along c). The plasmon is given for light polarised along c, where the crystal conducts best. That polarisation's ε₁ first rises through zero at 1.42 eV, but with an ε₂ of 18 that is too damped to count as a plasmon. The lowest zero that is sharp, or has little loss, is the plasmon at 18.98 eV.", "Up to 8 eV, the mean ε₂ of the transitions between bands has a local peak of 10 at 6.5 eV. For light polarised along c, the ε₂ of the transitions between bands is already over 1 at 0.3 eV, the lowest energy that is looked at, so no onset is given. A clear window, in which it stays under 1 just above the plasmon, is looked for only where the plasmon lies under 5 eV.", "The absorption of a small sphere of it in water has no strong, clear peak between 0.5 and 5 eV, but rises to 48 μm² per μm³ by 5 eV. The sphere's plasmon needs ε₁ near −3.5 and a small ε₂.", "From 0.3 eV, the lowest energy that is looked at, to 0.75 eV, ε₁ is negative for one polarisation and positive for another, and that is the widest of several such stretches. But to count as hyperbolic it has to be larger in size than ε₂ in both, and no such range is 0.05 eV wide. Within that stretch it comes nearest at 0.42 eV, where ε is 20 + 81i across c and −32 + 91i along c."]}, "run_times": {"this_property": ["r²SCAN single point with independent-particle optics (16 atoms, 320 k-points, 80-point k-mesh for the optics, 196 bands, k·p interpolation between the k-points): 1.8 min on 4 vCPUs (AMD EPYC)."]}}